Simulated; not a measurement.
{"formula": "Ba2Mn3Sb2O2", "space_group": "I4/mmm", "property": "relaxed structure and formation energy", "method": {"name": "r²SCAN", "program": "dft", "known_error": "On magnetic metals in our tests, it missed measured formation enthalpies by 0.08 eV per atom and volumes by 2% on average. Its competing phases and elements may have used any of our builds. Put on one zero, their energies agreed within 0.13 meV per atom in nine of ten, but about one magnetic run in fifty ended in another state."}, "notes": ["A learned potential took the relaxation's first steps, and DFT finished it. No distortion of lower symmetry was looked for, except any that an order of spins or orbitals brings, so the crystal may be unstable against one.", "The values with spin–orbit coupling rest on a further run, with no atom moved and the spins started along c. All the others leave it out.", "The hull is built from a list of measured and predicted phases of these elements, in the same method. Most of those were relaxed by a learned potential and then loosely by DFT, which in a few left the potential's cell as it was.", "In our tests the cohesive energies of 22 transition metals missed by 0.4 eV per atom on average, and a compound carries its elements' errors in proportion.", "A label such as Mn1 counts that element's sites, in the structure's order.", "Our list of phases has no other structure of this formula, so none was compared.", "r²SCAN can give a metal moments that are too large, or that the real one lacks, and can choose the wrong order.", "r²SCAN's large moments on Mn made several metals' volumes over 5% too large in our tests."], "caution": "Some of these results are doubtful; see the notes after them.", "values": {"formation_energy_eV_per_atom": -1.495, "energy_above_hull_meV_per_atom": 9, "cohesive_energy_eV_per_atom": 4.22, "band_gap_eV": 0.0, "states_at_fermi_level_per_eV_per_atom": 0.16, "unenhanced_sommerfeld_coefficient_mJ_per_K2_per_mol_of_atoms": 0.38, "density_g_per_cm3": 6.02, "volume_Å3_per_atom": 21.93, "magnetic_order": "antiferromagnetic", "kind_of_order_is_decided_in_this_method": true, "net_moment_μB_per_formula_unit": 0.0, "formation_energy_with_spin_orbit_eV_per_atom": -1.495, "band_gap_with_spin_orbit_eV": 0.0, "states_at_fermi_level_with_spin_orbit_per_eV_per_atom": 0.16, "dimensions_of_bonding": 3, "is_polar": false, "nearest_neighbours_Å": {"Mn–O": 2.17, "Mn–Sb": 2.73, "Ba–O": 2.77}, "neighbours": {"Ba": "4 O at 2.77 Å, 1 Ba at 3.46 Å, 4 Mn at 3.52 Å and 4 Sb at 3.58 Å", "Mn1": "4 O at 2.17 Å [MnO₄ square]", "Mn2": "4 Sb at 2.73 Å and 4 Mn at 3.07 Å", "Sb": "4 Mn at 2.73 Å and 4 Ba at 3.58 Å [1 more Mn at 3.58 Å]", "O": "2 Mn at 2.17 Å (180° apart) and 4 Ba at 2.77 Å [OMn₂Ba₄ octahedron, angles 77 to 103°]"}, "lowest_mixture_of_other_formulas": [{"formula": "Ba2Mn2Sb2O", "space_group": "P6_3/mmc", "share_of_atoms": 0.778, "formation_energy_eV_per_atom": -1.387, "structure_is_from": "the Materials Project"}, {"formula": "MnO", "space_group": "I-4m2", "share_of_atoms": 0.222, "formation_energy_eV_per_atom": -1.911, "structure_is_from": "our own calculations"}], "energy_above_that_mixture_meV_per_atom": 9}, "structure": {"cell": {"a": 4.337, "c": 20.983}, "sites": [["Ba", "4e", 0, 0, 0.4176], ["Mn", "2a", 0, 0, 0], ["Mn", "4d", 0, 0.5, 0.25], ["Sb", "4e", 0, 0, 0.1706], ["O", "4c", 0, 0.5, 0]], "relaxed_in": "r²SCAN", "before_relaxation": {"source": "a calculated one from the Materials Project", "space_group": "I4/mmm", "cell": {"a": 4.434, "c": 21.305}, "sites": [["Ba", "4e", 0, 0, 0.4182], ["Mn", "2a", 0, 0, 0], ["Mn", "4d", 0, 0.5, 0.25], ["Sb", "4e", 0, 0, 0.1677], ["O", "4c", 0, 0.5, 0]]}}, "measured": ["The measured magnetic order is antiferromagnetic, in a G-type pattern in the MnSb₄ layers, at 6 K, by neutron diffraction, on a single crystal (Zhang et al., arXiv:1901.01320, 2019).", "The measured ordered moment of its Mn atoms is 3.62 μB, the larger of the two Mn sites' moments, at 6 K, by neutron diffraction, on a single crystal (Zhang et al., arXiv:1901.01320, 2019).", "The measured Néel temperature is about 314 K, for Mn in the MnSb₄ layers, by neutron diffraction, on a single crystal (Zhang et al., arXiv:1901.01320, 2019).", "The measured direction of the moments is along c, for Mn in the MnSb₄ layers, at 6 K, by neutron diffraction, on a single crystal (Zhang et al., arXiv:1901.01320, 2019).", "A real order can be non-collinear, or repeat over a longer distance than any of the few arrangements that are calculated.", "An ordered moment that is measured by neutrons includes the orbital part, and in an antiferromagnet is lowered by zero-point fluctuations of the spins, while a calculated one is the spin within a sphere."], "notes_on_the_results": {"notes": ["The states at the Fermi level are averaged over about 0.1 eV. Its bands overlap so little that this average may be what gives it most of them, so they and the Sommerfeld coefficient are only rough.", "Through its 4 O, Ba shares a face with 1 Ba, edges with 4 Mn, and corners with 8 Ba (Ba–O–Ba 103 to 180°). Through its 4 O, Mn1 shares edges with 8 Ba, and corners with 4 Mn (Mn–O–Mn 180°). That count leaves out Sb.", "The formation energy is relative to bcc Ba, antiferromagnetic δ-Mn (lower in r²SCAN than its usual form), rhombohedral Sb and O₂ molecules.", "The MnO in the mixture lies 37 meV per atom below its usual form, which is in space group Fm-3m (COD 9006658).", "The relaxed crystal is itself among the listed phases, one from the Materials Project, and the Materials Project or the COD lists a sample in its space group.", "In its magnetic order, a distortion shifts atoms by up to 0.01 Å, which is averaged out in the structure that is given.", "It has no gap, as the valence and conduction bands overlap, by at least 0.17 eV.", "With spin–orbit coupling it has no gap, as the valence and conduction bands overlap by at least 0.16 eV. Without it there is none, as they overlap by at least 0.17 eV. The two overlaps come from different k-points, so a change in them needn't all be the coupling's.", "Its bands, in r²SCAN, touch or overlap only slightly, and that functional can close a real gap."]}, "run_times": {"relaxation_and_ground_state": ["r²SCAN single point, 5 runs (9 atoms, spin-polarised): from 15 s (64 k-points) to 27 s (392 k-points, light settings) on 4 vCPUs (AMD EPYC), summing to 1.7 min.", "r²SCAN single point, 8 runs (spin-polarised): from 11 s (9 atoms, 512 k-points) to 28 s (18 atoms, 128 k-points, light settings) on 16 vCPUs (AMD EPYC), summing to 2.6 min.", "r²SCAN relaxation, 2 runs (spin-polarised): 17 s (9 atoms, 243 k-points, 8 steps) and 19 s (18 atoms, 98 k-points, 5 steps) on 16 vCPUs (AMD EPYC).", "r²SCAN single point with band energies, 2 runs (18 atoms, 252 k-points, spin-polarised): 20 s (bands at 18 k-points) and 41 s (bands at 122 k-points) on 16 vCPUs (AMD EPYC).", "r²SCAN single point with density of states (18 atoms, 50 k-points, 400-point k-mesh for the density of states, spin-polarised): 25 s on 16 vCPUs (AMD EPYC).", "r²SCAN+SOC single point with density of states (18 atoms, 50 k-points, 400-point k-mesh for the density of states): 7.8 min on 16 vCPUs (AMD EPYC).", "r²SCAN+SOC single point with band energies (18 atoms, 50 k-points, bands at 14 k-points): 3.7 min on 16 vCPUs (AMD EPYC).", "Together these used 4.4 vCPU-hours."]}}